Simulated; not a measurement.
{"formula": "YCu5", "space_group": "P6/mmm", "property": "Raman spectrum", "method": {"name": "harmonic modes at Γ, from force constants by perturbation theory in r²SCAN", "program": "The DFT code, with our own scripts for the modes and their symmetries", "known_error": "In our tests on 8 metals, half of 23 measured Raman lines were met within 2.1%, but three were 13 to 15% off."}, "notes": ["The lines' areas aren't calculated.", "The k-points can move a metal's low modes far: in our tests a denser mesh raised one by half in one metal, and made a large imaginary one real in another."], "caution": "Some of these results are doubtful; see the notes after them.", "structure": {"cell": {"a": 4.998, "c": 4.033}, "sites": [["Y", "1a", 0, 0, 0], ["Cu", "2c", "1/3", "2/3", 0], ["Cu", "3g", 0.5, 0, 0.5]], "relaxed_in": "r²SCAN", "starting_structure": "a measured one from the Crystallography Open Database"}, "values": {"lines_allowed_by_symmetry": 1, "strongest_line_cm-1": 149, "strongest_line_percent_of_area": null, "strongest_line_efficiency_1e-9_per_cm_per_sr": null, "total_efficiency_1e-9_per_cm_per_sr": null, "lines": [{"frequency_cm-1": 149, "symmetry": "E2g", "kinetic_energy_and_motion": "Cu 100%"}], "optical_modes_by_where_symmetry_allows_them": {"Raman": "E2g", "infrared": "2A2u + 3E1u", "neither Raman nor infrared": "B1g + B1u + B2u + E2u"}}, "ground_state": {"method": "r²SCAN", "program": "dft", "energy_above_hull_meV_per_atom": 0, "magnetic_order": "none"}, "notes_on_the_results": {"notes": ["In r²SCAN the crystal has no gap, so any laser would be in resonance.", "A separate calculation of its harmonic spectrum, by frozen waves, found no imaginary mode at its own wavevectors.", "The remaining notes are on the crystal's structure and ground state.", "Learned potentials relaxed some other structures of this formula and put them higher, and DFT didn't calculate them, so one may still be lower."]}, "run_times": {"this_property": ["r²SCAN DFPT Γ-point phonons with their ground state (6 atoms, 1,200 k-points): 10 min on 16 vCPUs (AMD EPYC)."]}}